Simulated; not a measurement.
{"formula": "ZnCo2O4", "space_group": "Fd-3m", "property": "formation and cohesive energy", "units": {"formation energy": "eV per atom", "cohesive energy": "eV per atom"}, "notes": ["These energies are for 0 K, without zero-point motion, and without spin–orbit coupling unless their method names it.", "The starting structure is a calculated one from the Materials Project, with 14 atoms in the primitive cell.", "The ground states with a U are in r²SCAN+U (U = 2.3 eV on Co) and PBE+U (U = 3.32 eV on Co).", "A method without structure_from relaxed the crystal itself. Its time sums all of its runs on this crystal, with any search of magnetic orders. A method with structure_from starts from that ground state, whose runs its time leaves out, and so does one with relaxed_again_from, which then relaxes the crystal by its own method. Runs on elements and free atoms, which many crystals share, are mostly left out too. Machines differ, so like runs' times can differ severalfold. K-points are counted before symmetry."], "calculated": {"the local density approximation": [{"method": "LDA", "program": "our DFT code", "notes": ["Its PAW files were made for PBE, and in tests two programs' LDA formation energies typically differed by 0.01 eV per atom, and by 0.02 in oxides."], "values": {"formation energy": -1.521}, "vCPU_hours": 0.11, "longest_run": "Our DFT code, LDA single point (28 atoms, 64 k-points, spin-polarised, light settings): 25 s on 4 vCPUs (Intel Xeon)"}], "GGAs": [{"method": "BLYP", "program": "our DFT code", "values": {"formation energy": -1.326}, "vCPU_hours": 0.12, "longest_run": "Our DFT code, BLYP single point (28 atoms, 64 k-points, spin-polarised, light settings): 27 s on 4 vCPUs (Intel Xeon)"}, {"method": "PBE", "program": "VASP 6.6.1", "values": {"formation energy": -1.201}}, {"method": "PBE", "program": "our DFT code", "values": {"formation energy": -1.202}, "vCPU_hours": 0.13, "longest_run": "Our DFT code, PBE single point (28 atoms, 64 k-points, spin-polarised, light settings): 29 s on 4 vCPUs (Intel Xeon)"}, {"method": "PBEsol", "program": "our DFT code", "values": {"formation energy": -1.275}, "vCPU_hours": 0.1, "longest_run": "Our DFT code, PBEsol single point (28 atoms, 64 k-points, spin-polarised, light settings): 15 s on 4 vCPUs (AMD EPYC)"}, {"method": "PBEsol", "program": "VASP 6.6.1", "values": {"formation energy": -1.278}}, {"method": "revPBE", "program": "our DFT code", "values": {"formation energy": -1.057}, "vCPU_hours": 0.14, "longest_run": "Our DFT code, revPBE single point (28 atoms, 64 k-points, spin-polarised, light settings): 35 s on 4 vCPUs (Intel Xeon)"}, {"method": "RPBE", "program": "our DFT code", "values": {"formation energy": -1.045}, "vCPU_hours": 0.1, "longest_run": "Our DFT code, RPBE single point (28 atoms, 64 k-points, spin-polarised, light settings): 17 s on 4 vCPUs (AMD EPYC)"}], "GGAs with dispersion forces": [{"method": "BEEF-vdW", "program": "VASP 6.6.1", "values": {"formation energy": -1.2}}, {"method": "optB86b-vdW", "program": "VASP 6.6.1", "values": {"formation energy": -1.382}}, {"method": "optB88-vdW", "program": "VASP 6.6.1", "values": {"formation energy": -1.469}}, {"method": "PBE+D3", "program": "our DFT code", "values": {"formation energy": -1.23}, "vCPU_hours": 0.1, "longest_run": "Our DFT code, PBE+D3 single point (28 atoms, 64 k-points, spin-polarised, light settings): 16 s on 4 vCPUs (AMD EPYC)"}, {"method": "rev-vdW-DF2", "program": "VASP 6.6.1", "values": {"formation energy": -1.371}}, {"method": "revPBE+D3", "program": "our DFT code", "values": {"formation energy": -1.117}, "vCPU_hours": 0.13, "longest_run": "Our DFT code, revPBE+D3 single point (28 atoms, 64 k-points, spin-polarised, light settings): 30 s on 4 vCPUs (Intel Xeon)"}, {"method": "rVV10", "program": "VASP 6.6.1", "values": {"formation energy": -1.409}}, {"method": "vdW-DF-cx", "program": "VASP 6.6.1", "values": {"formation energy": -1.326}}, {"method": "vdW-DF2", "program": "VASP 6.6.1", "values": {"formation energy": -1.52}}, {"method": "vdW-DF3-opt2", "program": "VASP 6.6.1", "values": {"formation energy": -1.405}}], "meta-GGAs": [{"method": "LAK", "program": "VASP 6.6.1", "values": {"formation energy": -1.629}}, {"method": "MS2", "program": "VASP 6.6.1", "values": {"formation energy": -1.565}, "notes_on_the_results": {"notes": ["Its formation energy is from hcp Zn (space group P6_3/mmc), ferromagnetic fcc Co (space group Fm-3m, not its usual form) and O₂ molecules."]}}, {"method": "revTPSS", "program": "VASP 6.6.1", "notes": ["In our tests this functional took one or more elements, which it isn't run on, to energies that seem too low by over 0.1 eV per atom. A compound could do the same."], "values": {"formation energy": -1.238}}, {"method": "r²SCAN", "program": "our DFT code", "values": {"formation energy": -1.5, "cohesive energy": 4.68}, "vCPU_hours": 0.12, "longest_run": "Our DFT code, r²SCAN single point (28 atoms, 64 k-points, spin-polarised, light settings): 24 s on 4 vCPUs (AMD EPYC)", "notes_on_the_results": {"notes": ["Its formation energy is from hcp Zn (space group P6_3/mmc), ferromagnetic fcc Co (space group Fm-3m, lower in r²SCAN than its usual form) and O₂ molecules."]}}, {"method": "r²SCAN", "program": "VASP 6.6.1", "values": {"formation energy": -1.496, "cohesive energy": 4.65}, "notes_on_the_results": {"notes": ["Its formation energy is from hcp Zn (space group P6_3/mmc), ferromagnetic fcc Co (space group Fm-3m, lower in r²SCAN than its usual form) and O₂ molecules."]}}, {"method": "r²SCAN", "program": "ABINIT 10.8.3", "notes": ["With this program's PAW files, the formation energies of some oxides, nitrides and fluorides lay 0.04 to 0.07 eV per atom from another program's in tests."], "values": {"formation energy": -1.497}, "notes_on_the_results": {"notes": ["Its formation energy is from hcp Zn (space group P6_3/mmc), ferromagnetic fcc Co (space group Fm-3m, lower in r²SCAN than its usual form) and O₂ molecules."]}}, {"method": "r²SCAN+D3", "program": "our DFT code", "values": {"formation energy": -1.516}, "vCPU_hours": 0.15, "longest_run": "Our DFT code, r²SCAN+D3 single point (28 atoms, 64 k-points, spin-polarised, light settings): 39 s on 4 vCPUs (Intel Xeon)"}, {"method": "r²SCAN+D4", "program": "our DFT code", "values": {"formation energy": -1.538}, "vCPU_hours": 0.13, "longest_run": "Our DFT code, r²SCAN+D4 single point (28 atoms, 64 k-points, spin-polarised, light settings): 25 s on 4 vCPUs (AMD EPYC)"}, {"method": "r²SCAN+rVV10", "program": "our DFT code", "values": {"formation energy": -1.549, "cohesive energy": 4.84}, "vCPU_hours": 0.19, "longest_run": "Our DFT code, r²SCAN+rVV10 single point (14 atoms, 128 k-points, spin-polarised, light settings): 17 s on 4 vCPUs (Intel Xeon)", "notes_on_the_results": {"notes": ["Its formation energy is from hcp Zn (space group P6_3/mmc), ferromagnetic fcc Co (space group Fm-3m, lower in r²SCAN+rVV10 than its usual form) and O₂ molecules."]}}], "functionals with a Hubbard U": [{"method": "PBE+U", "program": "our DFT code", "is_fitted_to_such_measurements": true, "notes": ["The reference energies of O₂, F₂, Cl₂ and each metal with a U, and most values of U, were fitted to measured formation enthalpies, which may have included this crystal's."], "values": {"formation energy": -1.441}, "vCPU_hours": 0.31, "longest_run": "Our DFT code, PBE+U search for the lowest filling of the orbitals (14 atoms, 16 k-points, spin-polarised, light settings): 69 s on 4 vCPUs (AMD EPYC)"}, {"method": "r²SCAN+U", "program": "our DFT code", "is_fitted_to_such_measurements": true, "notes": ["The reference energies of O₂, F₂, Cl₂ and each metal with a U, and most values of U, were fitted to measured formation enthalpies, which may have included this crystal's."], "values": {"formation energy": -1.439}, "vCPU_hours": 1.6, "longest_run": "Our DFT code, r²SCAN+U search for the lowest filling of the orbitals (14 atoms, 16 k-points, spin-polarised, light settings): 4.6 min on 4 vCPUs (AMD EPYC)"}], "hybrid functionals": [{"method": "B3LYP", "program": "our DFT code", "values": {"formation energy": -1.586}, "vCPU_hours": 1.7, "longest_run": "Our DFT code, B3LYP single point (14 atoms, 4×4×4 k-mesh, spin-polarised): 1.8 min on 16 vCPUs (Intel Xeon)"}, {"method": "HSE06", "program": "our DFT code", "values": {"formation energy": -1.468}, "vCPU_hours": 1.1, "longest_run": "Our DFT code, HSE06 single point (14 atoms, 4×4×4 k-mesh, spin-polarised): 95 s on 16 vCPUs (AMD EPYC)"}, {"method": "HSE06+D3", "program": "our DFT code", "values": {"formation energy": -1.485}, "vCPU_hours": 0.92, "longest_run": "Our DFT code, HSE06+D3 single point (14 atoms, 4×4×4 k-mesh, spin-polarised): 67 s on 16 vCPUs (Intel Xeon)"}, {"method": "HSEsol", "program": "our DFT code", "values": {"formation energy": -1.551}, "vCPU_hours": 1.4, "longest_run": "Our DFT code, HSEsol single point (14 atoms, 4×4×4 k-mesh, spin-polarised): 73 s on 16 vCPUs (AMD EPYC)"}, {"method": "PBE0", "program": "our DFT code", "values": {"formation energy": -1.483}, "vCPU_hours": 1.6, "longest_run": "Our DFT code, PBE0 single point (14 atoms, 4×4×4 k-mesh, spin-polarised): 2.4 min on 16 vCPUs (AMD EPYC)"}, {"method": "r²SCAN0", "program": "our DFT code", "values": {"formation energy": -1.662}, "vCPU_hours": 0.87, "longest_run": "Our DFT code, PBEsol+U search for the lowest filling of the orbitals (14 atoms, 3×3×3 k-mesh, spin-polarised, light settings): 72 s on 4 vCPUs (Intel Xeon)", "notes_on_the_results": {"notes": ["Its formation energy is from hcp Zn (space group P6_3/mmc), hcp Co (space group P6_3/mmc, antiferromagnetic in the lowest state that our search found in r²SCAN0, unlike the real metal) and O₂ molecules."]}}, {"method": "r²SCANh", "program": "our DFT code", "values": {"formation energy": -1.569}, "vCPU_hours": 0.7, "longest_run": "Our DFT code, PBEsol+U search for the lowest filling of the orbitals (14 atoms, 3×3×3 k-mesh, spin-polarised, light settings): 72 s on 4 vCPUs (Intel Xeon)"}]}, "without_a_value": [{"methods": ["SCAN in VASP"], "why": "Our set-up doesn't run it."}, {"methods": ["AM05 in VASP"], "why": "It ran, and gave no value of this that we count. Its report says: Elemental O couldn't be calculated in AM05, so there is no formation energy."}, {"methods": ["r²SCAN-L in VASP"], "why": "Our set-up doesn't run it."}, {"methods": ["OFR2 in VASP"], "why": "Our set-up doesn't run it."}]}